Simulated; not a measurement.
{"material": "amorphous SiO₂/largely crystalline HfO₂ with an oxide layer of 75% Rb and 25% Nb", "family": "dipole layers between amorphous silica and largely crystalline hafnia", "design": {"dopant": "Nb", "codopant": "Rb", "share": 75}, "added_cations_1e14_per_cm2": {"Nb": 1.81, "Rb": 5.44}, "method": "Learned potentials made this structure. NEP89 quenched the two films, and PET-MAD relaxed them, and then, with every mass set to 25 u, melted the middle of the stack at 5000 K, held it at 3200 K for 4.5 ps, cooled it to 1400 K in 9 ps and then to 100 K, and relaxed it. r²SCAN at 500 eV (PAW, Γ point, dipole correction) then relaxed it for up to 12 steps, towards 0.12 eV/Å. Atoms tagged 0 stayed where the potentials put them, and those tagged 2 moved as one body. The undoped stacks' and crystalline oxides' values were calculated beforehand in the DFT code, with the same PAW files. A threshold shift is the vacuum step of a blank, which is the same stack with a layer of HfO₂, less this stack's.", "check_against_measurements": "This method missed its check: for six elements, differences between mean shifts were 0.32 V off, where 0.25 was allowed and predicting no change gives 0.44. That supports a large change's direction, and not its size. The other quantities are unchecked. No measured shift was compared for Nb. No measured shift was compared for Rb.", "limits": "There is no silicon channel, gate metal or fixed charge, and the layer was put at the interface by hand. The potentials have no explicit long-range electrostatics. PET-MAD's energies favour large dipoles more than r²SCAN's do, so it probably exaggerates differences between layers. The slab's free faces can set its gap. The melt's height is fixed by an assumed volume for each oxide, which the added thickness mostly repeats.", "note": "This is one small glass. Its step scatters from glass to glass by 0.6 to 1.2 V, depending on the layer, so only the mean of many is a prediction. A state's shares are as the DFT code divides it among the atoms, and another division would give other shares.", "zero_of_the_shifts": "The blank only adds HfO₂ to HfO₂, which should shift nothing, yet its vacuum step lies 0.26 ± 0.05 V from that of the stack with no layer, for an unknown cause. So the zero of these shifts is unsure by about that much, and those from the blank were mostly more negative than the measured ones.", "threshold_shift_of_all_cells_V": {"mean": -1.664, "standard_error": 0.115, "cells": 126, "mean_from_the_stack_with_no_layer": -1.396}, "r2SCAN": {"vacuum_step_hafnia_less_silica_eV": -1.156, "slab_gap_eV": 2.894, "highest_filled_state_shares": {"O": 0.94, "Si": 0.04, "Hf": 0.0, "Rb": 0.01, "Nb": 0.0}, "lowest_empty_state_shares": {"O": 0.31, "Si": 0.0, "Hf": 0.05, "Rb": 0.0, "Nb": 0.63}, "threshold_shift_V": -0.524, "largest_force_left_eV_per_angstrom": 1.275, "dopants": {"Nb": {"effective_coordination_number": 4.93, "oxygen_bond_angstrom": 1.935, "share_of_its_oxygens_on_Si": 0.1, "share_of_its_oxygens_on_Hf": 0.8}, "Rb": {"effective_coordination_number": 6.01, "oxygen_bond_angstrom": 3.007, "share_of_its_oxygens_on_Si": 0.59, "share_of_its_oxygens_on_Hf": 0.5}}, "Si_O_Si_bridges": 44, "oxygens_on_one_Si": 8, "O_O_bonds": 0}, "structure_from_the_learned_potentials": {"cell_angstrom": [10.5, 10.5, 30.0], "elements": "O O Si O O Si O Si Si O O O Si O O O O O O O O O O Si O O O O O Si Si O Si Si O O O O Si O O O O Si Si O Si Si Si O O Si Si O Si O O O Si O O O Si O Si O O Si O O O Si O O Hf O O O Hf O Hf O O O O O O Hf O O Hf O O O O O Hf O Hf O Hf O Hf O Hf Hf O Hf Hf Hf O Hf O O Hf O O Hf O Hf O Hf O O O O O O O O Hf Hf O Hf O O O O Hf O Hf O O O O Rb O O Rb O O Rb Nb O Nb Rb O Rb O Rb", "tags": "1011100100000111101111000110011001011110001000101000001011010010000110101212212112111221121111211222112222122221212121221122122111121112222112121111111111111111", "positions_angstrom": [[6.493, 6.61, 10.967], [4.267, 9.809, 8.956], [4.555, 5.532, 14.255], [8.193, 2.708, 11.907], [0.83, 5.033, 14.388], [1.011, 0.326, 6.909], [6.202, 9.382, 7.036], [6.546, 10.401, 11.852], [4.406, 6.244, 7.378], [1.91, 1.123, 5.807], [3.037, 5.492, 7.768], [6.726, 3.792, 5.348], [10.164, 8.204, 6.796], [1.206, 6.634, 10.037], [6.659, 1.01, 10.642], [3.094, 6.336, 14.137], [7.237, 0.57, 13.156], [7.624, 4.59, 7.766], [2.649, 9.29, 10.736], [4.942, 10.246, 12.05], [5.037, 5.304, 12.676], [2.782, 1.324, 10.217], [8.337, 10.475, 8.026], [10.288, 6.881, 9.338], [7.386, 8.302, 9.075], [1.954, 4.148, 9.56], [7.339, 9.004, 11.556], [5.408, 3.419, 7.63], [9.9, 5.67, 8.332], [3.655, 9.221, 12.005], [4.942, 6.409, 11.498], [10.489, 1.35, 7.614], [3.357, 1.663, 6.334], [2.218, 5.464, 10.496], [8.288, 2.269, 6.694], [1.839, 5.171, 12.046], [3.792, 5.873, 10.474], [0.952, 7.496, 13.226], [7.592, 7.751, 10.546], [9.252, 4.658, 5.844], [2.946, 2.609, 7.615], [0.332, 9.541, 6.183], [0.156, 10.108, 13.268], [2.288, 4.052, 7.944], [7.985, 3.82, 6.376], [8.599, 2.178, 9.33], [7.49, 2.392, 10.484], [4.647, 9.438, 7.415], [2.841, 10.431, 9.522], [0.233, 6.815, 6.161], [1.908, 10.267, 8.133], [6.268, 4.406, 8.619], [8.918, 1.454, 7.933], [4.84, 5.424, 6.012], [1.637, 6.044, 13.437], [10.433, 8.205, 8.41], [1.335, 8.993, 15.403], [6.521, 3.657, 10.038], [7.622, 9.087, 7.69], [9.097, 7.076, 10.499], [4.16, 0.255, 6.562], [5.475, 5.844, 8.586], [7.687, 2.142, 13.443], [4.175, 7.852, 7.168], [10.364, 5.351, 6.8], [8.543, 8.26, 6.637], [1.026, 4.237, 6.942], [1.218, 9.078, 13.708], [4.42, 7.799, 12.07], [4.233, 2.712, 5.418], [6.539, 3.052, 13.976], [5.255, 3.833, 6.033], [8.838, 5.987, 20.41], [6.662, 0.771, 24.592], [6.354, 2.529, 20.368], [6.665, 4.27, 24.602], [1.41, 0.769, 24.592], [7.706, 1.135, 19.705], [2.706, 9.511, 24.223], [9.905, 7.806, 17.225], [6.849, 6.007, 20.292], [9.432, 2.519, 22.832], [5.516, 0.734, 21.033], [0.474, 7.736, 20.917], [1.3, 2.664, 15.93], [9.103, 7.771, 24.644], [6.71, 6.017, 22.64], [4.052, 4.497, 19.209], [5.47, 4.394, 20.978], [6.706, 9.521, 22.634], [1.376, 5.861, 20.551], [3.047, 8.493, 17.808], [2.621, 4.028, 20.532], [3.34, 8.638, 20.535], [6.711, 2.527, 22.638], [0.27, 5.871, 18.863], [9.484, 4.288, 19.126], [1.458, 6.015, 22.64], [2.708, 2.515, 24.226], [6.662, 7.772, 24.593], [6.644, 9.679, 20.405], [5.079, 2.756, 18.924], [7.958, 9.517, 24.218], [4.178, 9.513, 22.832], [0.044, 0.769, 23.118], [7.959, 2.517, 24.222], [7.556, 4.014, 19.542], [7.959, 6.018, 24.225], [2.707, 6.012, 24.227], [0.044, 7.768, 23.119], [3.852, 7.765, 24.65], [9.894, 2.341, 16.132], [3.856, 4.263, 24.652], [5.279, 6.128, 18.809], [5.292, 7.765, 23.122], [7.564, 7.188, 18.74], [4.181, 6.015, 22.839], [9.535, 0.516, 19.113], [1.41, 7.764, 24.595], [0.047, 4.268, 23.122], [2.532, 0.885, 19.985], [1.65, 9.65, 20.519], [9.103, 0.765, 24.643], [9.43, 9.519, 22.827], [5.809, 7.778, 20.906], [3.851, 0.76, 24.645], [1.461, 2.525, 22.639], [0.56, 9.431, 18.828], [0.148, 4.178, 20.982], [0.162, 0.679, 21.003], [2.21, 4.438, 15.852], [5.298, 4.267, 23.126], [2.963, 6.335, 19.532], [1.43, 2.409, 20.549], [3.034, 4.069, 17.62], [4.183, 2.517, 22.839], [1.457, 9.516, 22.636], [9.106, 4.266, 24.646], [5.292, 0.765, 23.12], [10.485, 2.431, 19.089], [9.426, 7.58, 19.211], [1.414, 4.268, 24.6], [9.235, 3.884, 17.154], [9.431, 6.018, 22.836], [3.926, 4.126, 14.867], [8.146, 5.443, 13.363], [1.752, 6.367, 16.57], [9.024, 2.239, 14.368], [0.544, 1.801, 11.769], [8.607, 9.323, 19.951], [9.379, 0.745, 17.169], [4.206, 2.604, 12.212], [4.268, 7.88, 19.122], [2.79, 9.46, 13.343], [1.25, 8.033, 16.966], [7.068, 8.334, 16.227], [5.712, 6.209, 15.072], [3.473, 0.974, 17.304], [5.542, 9.289, 18.763], [6.376, 3.96, 16.56]]}, "structure_after_r2SCAN": {"cell_angstrom": [10.5, 10.5, 30.0], "elements": "O O Si O O Si O Si Si O O O Si O O O O O O O O O O Si O O O O O Si Si O Si Si O O O O Si O O O O Si Si O Si Si Si O O Si Si O Si O O O Si O O O Si O Si O O Si O O O Si O O Hf O O O Hf O Hf O O O O O O Hf O O Hf O O O O O Hf O Hf O Hf O Hf O Hf Hf O Hf Hf Hf O Hf O O Hf O O Hf O Hf O Hf O O O O O O O O Hf Hf O Hf O O O O Hf O Hf O O O O Rb O O Rb O O Rb Nb O Nb Rb O Rb O Rb", "tags": "1011100100000111101111000110011001011110001000101000001011010010000110101212212112111221121111211222112222122221212121221122122111121112222112121111111111111111", "positions_angstrom": [[6.492, 6.579, 10.941], [4.267, 9.809, 8.956], [4.568, 5.396, 14.27], [8.246, 2.589, 11.884], [1.088, 4.756, 14.514], [1.011, 0.326, 6.909], [6.202, 9.382, 7.036], [6.442, 10.37, 11.801], [4.406, 6.244, 7.378], [1.91, 1.123, 5.807], [3.037, 5.492, 7.768], [6.726, 3.792, 5.348], [10.164, 8.204, 6.796], [1.208, 6.629, 10.035], [6.598, 0.995, 10.604], [3.201, 6.293, 14.021], [7.114, 0.517, 13.109], [7.624, 4.59, 7.766], [2.58, 9.284, 10.749], [4.84, 10.223, 12.018], [5.166, 5.296, 12.705], [2.728, 1.3, 10.238], [8.337, 10.475, 8.026], [10.288, 6.881, 9.338], [7.386, 8.302, 9.075], [1.941, 4.143, 9.558], [7.281, 8.99, 11.528], [5.408, 3.419, 7.63], [9.9, 5.67, 8.332], [3.592, 9.153, 12.013], [4.955, 6.362, 11.517], [10.489, 1.35, 7.614], [3.357, 1.663, 6.334], [2.184, 5.436, 10.533], [8.288, 2.269, 6.694], [1.742, 5.177, 12.068], [3.782, 5.77, 10.54], [0.91, 7.35, 13.577], [7.572, 7.727, 10.537], [9.252, 4.658, 5.844], [2.946, 2.609, 7.615], [0.332, 9.541, 6.183], [0.298, 10.0, 14.411], [2.288, 4.052, 7.944], [7.985, 3.82, 6.376], [8.599, 2.178, 9.33], [7.485, 2.353, 10.478], [4.647, 9.438, 7.415], [2.829, 10.42, 9.525], [0.233, 6.815, 6.161], [1.908, 10.267, 8.133], [6.268, 4.406, 8.619], [8.918, 1.454, 7.933], [4.84, 5.424, 6.012], [1.701, 5.893, 13.567], [10.433, 8.205, 8.41], [1.936, 8.424, 15.802], [6.53, 3.642, 10.038], [7.622, 9.087, 7.69], [9.097, 7.089, 10.504], [4.16, 0.255, 6.562], [5.475, 5.844, 8.586], [7.739, 2.018, 13.424], [4.175, 7.852, 7.168], [10.364, 5.351, 6.8], [8.543, 8.26, 6.637], [1.026, 4.237, 6.942], [1.387, 8.816, 14.239], [4.423, 7.779, 12.004], [4.233, 2.712, 5.418], [6.721, 3.046, 13.987], [5.255, 3.833, 6.033], [9.072, 4.743, 20.468], [6.887, -0.534, 24.604], [6.524, 1.229, 20.386], [6.89, 2.965, 24.614], [1.636, -0.536, 24.605], [7.922, -0.182, 19.795], [2.931, 8.206, 24.236], [10.247, 6.699, 17.165], [7.097, 4.642, 20.318], [9.657, 1.214, 22.845], [5.7, -0.555, 21.056], [0.708, 6.447, 20.848], [1.4, 1.93, 15.777], [9.328, 6.466, 24.657], [6.935, 4.712, 22.653], [4.27, 3.224, 19.108], [5.666, 3.092, 20.988], [6.932, 8.216, 22.647], [1.557, 4.557, 20.529], [3.141, 7.546, 18.33], [2.758, 2.691, 20.294], [3.582, 7.183, 20.865], [6.936, 1.222, 22.651], [0.465, 4.516, 18.807], [9.678, 2.947, 19.097], [1.684, 4.71, 22.653], [2.934, 1.21, 24.238], [6.888, 6.467, 24.606], [6.902, 8.432, 20.454], [5.27, 1.47, 18.923], [8.183, 8.212, 24.231], [4.404, 8.208, 22.845], [0.27, -0.536, 23.131], [8.184, 1.212, 24.235], [7.782, 2.695, 19.647], [8.184, 4.713, 24.238], [2.932, 4.708, 24.24], [0.269, 6.463, 23.132], [4.077, 6.46, 24.663], [10.093, 1.153, 15.885], [4.082, 2.958, 24.665], [5.497, 4.901, 18.92], [5.518, 6.46, 23.135], [7.902, 5.514, 18.499], [4.406, 4.71, 22.852], [9.732, -0.752, 19.038], [1.635, 6.46, 24.608], [0.272, 2.963, 23.135], [2.794, -0.426, 20.054], [1.943, 8.322, 20.5], [9.328, -0.54, 24.656], [9.655, 8.214, 22.839], [6.107, 6.472, 20.913], [4.076, -0.545, 24.658], [1.686, 1.22, 22.651], [0.775, 8.275, 18.809], [0.359, 2.875, 21.005], [0.393, -0.686, 21.004], [2.345, 3.718, 15.847], [5.523, 2.962, 23.139], [3.163, 5.038, 19.546], [1.622, 1.07, 20.576], [3.556, 3.036, 17.341], [4.408, 1.212, 22.851], [1.682, 8.211, 22.649], [9.332, 2.961, 24.658], [5.518, -0.54, 23.133], [10.704, 1.112, 19.118], [9.617, 6.197, 19.109], [1.639, 2.962, 24.613], [9.387, 2.497, 17.186], [9.656, 4.713, 22.849], [3.906, 3.936, 14.656], [8.14, 5.389, 13.394], [2.23, 5.526, 16.793], [9.082, 1.773, 14.29], [0.537, 1.199, 12.012], [8.746, 7.954, 19.702], [9.552, -0.425, 17.114], [4.236, 2.635, 12.041], [4.502, 6.593, 19.378], [2.736, 9.329, 13.374], [1.554, 7.168, 17.166], [7.396, 7.647, 16.525], [5.667, 5.978, 15.213], [3.608, -0.082, 17.254], [5.783, 7.978, 18.87], [6.578, 3.623, 16.546]]}, "run_times": ["melt and quench of 2 cells with the learned potential PET-MAD, 64 runs (160 atoms): 2,134 to 6,205 s each on 4 vCPUs (AMD EPYC, Intel Xeon).", "r²SCAN relaxation, 126 runs (160 atoms): 122 to 906 s each on 16 vCPUs (AMD EPYC, Intel Xeon).", "HSE06 single point, 4 runs (160 atoms): 405 to 897 s each on 16 vCPUs (AMD EPYC, Intel Xeon)."]}